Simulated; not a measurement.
{"formula": "Sr2Ti3O8", "space_group": "C2/m", "property": "relaxed structure and formation energy", "method": {"name": "r²SCAN", "program": "dft", "known_error": "On oxides and halides in our tests, it missed measured formation enthalpies by 0.07 eV per atom and volumes by 1% on average. Its competing phases and elements may have used any of our builds. Put on one zero, their energies agreed within 0.13 meV per atom in nine of ten, but about one magnetic run in fifty ended in another state."}, "notes": ["A learned potential took the relaxation's first steps, and DFT finished it. No distortion of lower symmetry was looked for, except any that an order of spins or orbitals brings, so the crystal may be unstable against one.", "The hull is built from a list of measured and predicted phases of these elements, in the same method. Most of those were relaxed by a learned potential and then loosely by DFT, which in a few left the potential's cell as it was.", "In our tests the cohesive energies of 22 transition metals missed by 0.4 eV per atom on average, and a compound carries its elements' errors in proportion.", "A label such as Ti1 counts that element's sites, in the structure's order.", "The formation energy is relative to fcc Sr (ferromagnetic in r²SCAN, unlike the real metal; the moments lower that metal by about 8 meV per Sr atom), ω-Ti (lower in r²SCAN than its usual form) and O₂ molecules.", "Our list of phases has no other structure of this formula, so none was compared.", "In a wide-gap oxide of Ti, V, Nb, Ta, Mo or W, the gap in r²SCAN is typically 0 to 15% below the measured edge of absorption, by our tests."], "structure": {"cell": {"a": 11.724, "b": 6.137, "c": 5.12, "beta": 110.07}, "sites": [["Sr", "4i", 0.2758, 0, 0.832], ["Ti", "2a", 0, 0, 0], ["Ti", "4h", 0, 0.2652, 0.5], ["O", "4i", 0.0947, 0, 0.3994], ["O", "4i", 0.3988, 0, 0.5316], ["O", "8j", 0.0961, 0.2176, 0.8861]], "relaxed_in": "r²SCAN", "before_relaxation": {"source": "a calculated one, made by putting other elements into a structure from the Materials Project or the Crystallography Open Database and relaxing it with the learned potential PET-OMat", "space_group": "C2/m", "cell": {"a": 11.815, "b": 6.189, "c": 5.167, "beta": 110.17}, "sites": [["Sr", "4i", 0.2756, 0, 0.831], ["Ti", "2a", 0, 0, 0], ["Ti", "4h", 0, 0.2654, 0.5], ["O", "4i", 0.095, 0, 0.3993], ["O", "4i", 0.3987, 0, 0.532], ["O", "8j", 0.0969, 0.2173, 0.8863]]}}, "values": {"formation_energy_eV_per_atom": -3.378, "energy_above_hull_meV_per_atom": 46, "cohesive_energy_eV_per_atom": 6.48, "band_gap_eV": 3.25, "gap_is_direct": false, "least_direct_gap_eV": 3.4, "density_g_per_cm3": 4.29, "volume_Å3_per_atom": 13.31, "magnetic_order": "none", "dimensions_of_bonding": 3, "is_polar": false, "nearest_neighbours_Å": {"Ti–O": 1.91, "Sr–O": 2.42}, "neighbours": {"Sr": "6 O at 2.42 to 2.59 Å [distorted SrO₆ trigonal prism; 1 more O at 3.37 Å]", "Ti1": "6 O at 1.96 Å [TiO₆ octahedron, angles 82 to 98°]", "Ti2": "6 O (2 at 1.91, 2 at 1.93 and 2 at 2.13 Å) [TiO₆ octahedron, uneven bonds, angles 79 to 101°]", "O1": "3 Ti (1 at 1.96 and 2 at 2.13 Å) and 1 Sr at 2.49 Å", "O2": "2 Ti at 1.91 Å (98° apart) and 1 Sr at 2.44 Å", "O3": "2 Ti at 1.93 and 1.96 Å (102° apart) and 2 Sr at 2.42 and 2.59 Å"}, "shortest_distances_of_other_pairs_Å": {"Ti–Ti": 2.88, "Sr–Ti": 3.5, "Sr–Sr": 3.67}, "lowest_mixture_of_other_formulas": [{"formula": "SrTiO3", "space_group": "I4/mcm", "share_of_atoms": 0.769, "formation_energy_eV_per_atom": -3.454, "structure_is_from": "the Materials Project"}, {"formula": "TiO2", "space_group": "I4_1/amd", "share_of_atoms": 0.231, "formation_energy_eV_per_atom": -3.326, "structure_is_from": "the Materials Project"}], "energy_above_that_mixture_meV_per_atom": 46}, "notes_on_the_results": {"notes": ["Through its 6 O, Sr shares edges with 2 Sr and 3 Ti, and corners with 7 Ti. Through its 6 O, Ti1 shares edges with 2 Sr and 4 Ti, and corners with 6 Sr. Through its 6 O, Ti2 shares edges with 2 Sr and 4 Ti, and corners with 4 Sr.", "The TiO₂ in the mixture lies 14 meV per atom below its usual form, which is in space group P4_2/mnm (COD 9001681).", "The relaxed crystal is itself among the listed phases, one built by analogy.", "No moments survive from a start with parallel spins.", "The band gap is indirect, from the zone-boundary point k = (0.5, 0.5, −0.5) to Γ. The least direct gap lies at Γ. Here k is in the reciprocal axes of the conventional cell."]}, "run_times": {"relaxation_and_ground_state": ["The learned potential PET-MAD, first guess at the structure, which DFT may not use (13 atoms): 12 s on 4 vCPUs (AMD EPYC).", "r²SCAN single point, 2 runs (13 atoms): 12 s (60 k-points, spin-polarised) and 15 s (216 k-points) on 4 vCPUs (AMD EPYC).", "r²SCAN relaxation (13 atoms, 60 k-points, 5 steps): 14 s on 4 vCPUs (AMD EPYC).", "r²SCAN single point with band energies (13 atoms, 60 k-points, bands at 117 k-points): 7 s on 16 vCPUs (AMD EPYC).", "r²SCAN single point with band energies, 2 runs (13 atoms, 60 k-points): 8 s (bands at 17 k-points) and 14 s (bands at 66 k-points) on 4 vCPUs (AMD EPYC).", "Together these used 6.9 vCPU-minutes."]}}